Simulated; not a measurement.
{"formula": "Sr2Au3Al", "space_group": "Fmmm", "property": "electric field gradients and quadrupole couplings", "method": {"name": "r²SCAN", "program": "dft", "known_error": "These runs use's own PAW data, which differ from the ground state's."}, "notes": ["The gradients are for atoms at rest. Vzz is the tensor's principal value of largest size. A coupling is the size of eQVzz/h, for the isotope's tabulated quadrupole moment Q (Stone, IAEA, INDC(NDS)-0833, 2021). A site's number counts its element's sites in the structure's order.", "Spin–orbit coupling is left out, which can move the gradients at and beside Au. In our tests it moved some heavy elements' by next to nothing, and Bi's in Bi₂Se₃ by over half."], "caution": "Some of these results are doubtful; see the notes after them.", "values": {"sites": {"Sr1": {"Vzz_1e21_V_per_m2": -2.48, "asymmetry": 0.38, "isotope": "87Sr", "quadrupole_coupling_size_MHz": 18.3, "highest_NQR_line_MHz": 3.02}, "Sr2": {"Vzz_1e21_V_per_m2": -3.11, "asymmetry": 0.22, "isotope": "87Sr", "quadrupole_coupling_size_MHz": 23.0, "highest_NQR_line_MHz": 3.81}, "Au1": {"Vzz_1e21_V_per_m2": 25.4, "asymmetry": 0.29, "Vzz_axis": "along a", "isotope": "197Au", "quadrupole_coupling_size_MHz": 336, "highest_NQR_line_MHz": 170}, "Au2": {"Vzz_1e21_V_per_m2": 31.6, "asymmetry": 0.32, "Vzz_axis": "along a", "isotope": "197Au", "quadrupole_coupling_size_MHz": 418, "highest_NQR_line_MHz": 212}, "Al": {"Vzz_1e21_V_per_m2": 4.03, "asymmetry": 0.1, "isotope": "27Al", "quadrupole_coupling_size_MHz": 14.3, "highest_NQR_line_MHz": 4.28}}}, "structure": {"cell": {"a": 8.369, "b": 9.262, "c": 15.921}, "sites": [["Sr", "8f", 0.25, 0.25, 0.25], ["Sr", "8g", 0.2392, 0, 0], ["Au", "8i", 0, 0, 0.1756], ["Au", "16m", 0, 0.2343, 0.4122], ["Al", "8i", 0, 0, 0.3334]], "relaxed_in": "r²SCAN", "starting_structure": "a calculated one from the Alexandria database"}, "ground_state": {"method": "r²SCAN", "program": "dft", "energy_above_hull_meV_per_atom": 62, "magnetic_order": "none"}, "notes_on_the_results": {"notes": ["By Löwdin's projections in the DFT code, Au1's d orbitals hold 9.68 electrons, and dxy + dx²−y² − (dxz + dyz)/2 − dz² is −0.03, with z along the axis of Vzz; Au2's d orbitals hold 9.69 electrons, and dxy + dx²−y² − (dxz + dyz)/2 − dz² is −0.04, with z along the axis of Vzz. These counts move charge from anions to cations, so they compare only between sites with like neighbours, and to about 0.03 electron. A positive imbalance makes Vzz more positive, but uneven p orbitals, which aren't counted, often outweigh it.", "The gradient at Au1 and Au2 is less sure than the known error says. Those of linear gold(I) were 11 to 38% too small, and those of square-planar gold(III) up to 1.9 mm/s off, most of all where the measured one is near zero.", "At Sr1, Sr2 and Al, a coarser mesh of k-points may change the gradient by up to a quarter, or by 0.04 × 10²¹ V/m² where it is small.", "The remaining notes are on the crystal's structure and ground state.", "Another structure of this formula, one from Alexandria in space group Pmm2, lies 16 meV per atom below the crystal."]}, "run_times": {"this_property": ["r²SCAN single point with electric field gradients (12 atoms, 600 k-points): 2.7 min on 4 vCPUs (Intel Xeon).", "r²SCAN single point with electric field gradients on a coarser k-mesh as a check (12 atoms, 288 k-points): 61 s on 4 vCPUs (Intel Xeon).", "r²SCAN single point (12 atoms, 288 k-points): 23 s on 16 vCPUs (Intel Xeon).", "Together these used 21 vCPU-minutes."]}}